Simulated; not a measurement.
{"formula": "Sr3ScIn12", "space_group": "P4/mmm", "property": "electric field gradients and quadrupole couplings", "method": {"name": "r²SCAN", "program": "dft", "known_error": "In our tests on 74 crystals, 83 quadrupole couplings of various elements lay typically 10% from the measured ones, and within 25% four times in five, though small ones can be far off."}, "notes": ["The gradients are for atoms at rest. Vzz is the tensor's principal value of largest size. A coupling is the size of eQVzz/h, for the isotope's tabulated quadrupole moment Q (Stone, IAEA, INDC(NDS)-0833, 2021). A site's number counts its element's sites in the structure's order.", "Spin–orbit coupling is left out, which can move the gradients at and beside In. In our tests it moved some heavy elements' by next to nothing, and Bi's in Bi₂Se₃ by over half."], "caution": "Some of these results are doubtful; see the notes after them.", "values": {"sites": {"Sr1": {"Vzz_1e21_V_per_m2": 0.46, "asymmetry": 0.0, "isotope": "87Sr", "quadrupole_coupling_size_MHz": 3.36, "highest_NQR_line_MHz": 0.56}, "Sr2": {"Vzz_1e21_V_per_m2": 0.86, "asymmetry": 0.0, "isotope": "87Sr", "quadrupole_coupling_size_MHz": 6.31, "highest_NQR_line_MHz": 1.05}, "Sc": {"Vzz_1e21_V_per_m2": -1.69, "asymmetry": 0.0, "isotope": "45Sc", "quadrupole_coupling_size_MHz": 8.98, "highest_NQR_line_MHz": 1.92}, "In1": {"Vzz_1e21_V_per_m2": 6.77, "asymmetry": 0.0, "Vzz_axis": "along c", "isotope": "115In", "quadrupole_coupling_size_MHz": 126, "highest_NQR_line_MHz": 21.0}, "In2": {"Vzz_1e21_V_per_m2": 7.86, "asymmetry": 0.0, "Vzz_axis": "along c", "isotope": "115In", "quadrupole_coupling_size_MHz": 147, "highest_NQR_line_MHz": 24.4}, "In3": {"Vzz_1e21_V_per_m2": 6.39, "asymmetry": 0.0, "Vzz_axis": "along c", "isotope": "115In", "quadrupole_coupling_size_MHz": 119, "highest_NQR_line_MHz": 19.9}, "In4": {"Vzz_1e21_V_per_m2": 6.33, "asymmetry": 0.38, "Vzz_axis": "at right angles to c", "isotope": "115In", "quadrupole_coupling_size_MHz": 118, "highest_NQR_line_MHz": 19.5}, "In5": {"Vzz_1e21_V_per_m2": 9.76, "asymmetry": 0.3, "Vzz_axis": "at right angles to c", "isotope": "115In", "quadrupole_coupling_size_MHz": 182, "highest_NQR_line_MHz": 30.1}}}, "structure": {"cell": {"a": 4.75, "c": 18.924}, "sites": [["Sr", "1a", 0, 0, 0], ["Sr", "2g", 0, 0, 0.2613], ["Sc", "1b", 0, 0, 0.5], ["In", "1c", 0.5, 0.5, 0], ["In", "1d", 0.5, 0.5, 0.5], ["In", "2h", 0.5, 0.5, 0.2517], ["In", "4i", 0, 0.5, 0.1299], ["In", "4i", 0, 0.5, 0.3882]], "relaxed_in": "r²SCAN", "starting_structure": "a calculated one from the Alexandria database"}, "ground_state": {"method": "r²SCAN", "program": "dft", "energy_above_hull_meV_per_atom": 80, "magnetic_order": "none"}, "notes_on_the_results": {"notes": ["By Löwdin's projections, In1's p orbital along the axis of Vzz holds 0.52 electrons, and the two across it 0.65 each on average; In2's p orbital along the axis of Vzz holds 0.60 electrons, and the two across it 0.75 each on average; In5's p orbital along the axis of Vzz holds 0.55 electrons, and the two across it 0.71 each on average. These counts move charge from anions to cations, so they compare only between sites with like neighbours, and to about 0.03 electron. In our tests an imbalance of under 0.2 electron followed the gradient poorly.", "At Sr1, Sr2 and Sc, a coarser mesh of k-points may change the gradient by up to a quarter, or by 0.04 × 10²¹ V/m² where it is small."]}, "run_times": {"this_property": ["r²SCAN single point with electric field gradients, 2 runs (16 atoms): 11 s (256 k-points) and 15 s (484 k-points) on 16 vCPUs.", "r²SCAN single point (16 atoms, 256 k-points): 20 s on 16 vCPUs (Intel Xeon).", "Together these used 12 vCPU-minutes."]}}